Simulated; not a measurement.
{"formula": "CdBeSe2", "space_group": "Pna2_1", "property": "point defect", "of": {"defect": "interstitial Cd"}, "method": {"name": "HSE06 supercell at one k-point, with the atoms held where r²SCAN left them after a search in PBEsol, and corrected for its size", "program": "VASP 6.6.1, with our DFT code for the band gap and the permittivities, and pydefect 0.10.1 for the correction"}, "notes": ["Charges from +2 to −2 were calculated, in a supercell of 64 atoms whose images lie 12.4 Å apart. There, at one mean-value k-point, away from Γ, VASP relaxed eleven defect structures with PBEsol, and then, with r²SCAN, the best at each charge that the defect held. A relaxation stops, often at its first step in the second functional, once it is predicted to gain under 4 meV more in the first or 8 meV in the second, and that gain is counted. One that runs out of steps may have up to 50 meV left. The size correction (after Kumagai and Oba) uses a static permittivity of 9.0 to 9.7 by axis.", "Each charge's spin was chosen at a k-point that splits degenerate levels, and in PBEsol unless another came close there, so a higher one may be the true one. Only its likeliest places were calculated, so a lower one may have been missed. Only the nearest neighbours are listed, so longer bonds may be left out.", "The remaining notes are on the crystal's structure and ground state.", "The gap in r²SCAN is typically 20 to 30% too narrow, by our tests."], "caution": "Some of these results are doubtful; see the notes after them.", "structure": {"cell": {"a": 6.785, "b": 8.032, "c": 6.525}, "sites": [["Cd", "4a", 0.0887, 0.1227, 0], ["Be", "4a", 0.0719, 0.6258, 0.0014], ["Se", "4a", 0.0534, 0.5982, 0.6575], ["Se", "4a", 0.109, 0.1518, 0.5961]], "relaxed_in": "r²SCAN", "starting_structure": "a calculated one from the Alexandria database"}, "values": {"host_band_gap_eV": 2.81, "stable_charges": [2, 1, 0], "transition_levels": [{"charges": "+2/+1", "above_valence_band_eV": 1.89, "below_conduction_band_eV": 0.93}, {"charges": "+1/0", "above_valence_band_eV": 2.22, "below_conduction_band_eV": 0.59}]}, "ground_state": {"method": "r²SCAN", "program": "our DFT code", "energy_above_hull_meV_per_atom": 26, "magnetic_order": "none"}, "notes_on_the_results": {"notes": ["VASP then ran HSE06 on five of the defect's structures and on the perfect cell, with the atoms held. Those are the states that were stable in r²SCAN or might become so, and the hybrid hasn't tested any other charge. The valence-band top is the perfect cell's highest level, moved by r²SCAN's step from its k-point to the true top, and the gap of 2.8 eV is HSE06's by our DFT code.", "As the Fermi level rises through the gap, the defect's charge goes from +2 to +1, then 0. (+2/+1) lies 1.89 eV above the valence-band top and 0.93 eV below the conduction-band bottom. (+1/0) lies 2.22 eV above the valence-band top and 0.59 eV below the conduction-band bottom. No negative state was found to be stable in the gap (though the crossing (0/−1) lies only 0.03 eV inside the conduction band).", "Counting from the valence-band top, the study from r²SCAN's energies, in the same gap, has (+2/+1) at 1.84 eV; (+1/0) at 2.16 eV; (0/−1) at 2.78 eV.", "At a charge of +2, it has 6 Se at 2.66 to 3.23 Å, 2 Be at 2.67 to 2.84 Å and 2 Cd at 2.84 to 3.15 Å. At a charge of +1, with one unpaired electron and 37% of the atoms' spin on one Cd, it has 2 Be at 2.66 to 2.83 Å, 5 Se at 2.69 to 3.00 Å and 3 Cd at 2.77 to 3.24 Å. At a charge of 0, it has 2 Be at 2.63 to 2.83 Å, 3 Cd at 2.73 to 3.11 Å and 5 Se at 2.73 to 3.14 Å.", "HSE06 often makes so wide a gap too narrow, by a few tenths of an eV or, in the widest, by over 2 eV, so levels may lie further from one edge or both than is given, and one just inside the true gap may be missed."], "on_the_method": {"known_error": "This sort of defect wasn't checked systematically, but donors' levels deeper than 0.1 eV were 0.3 eV from measured ones on average, and anion vacancies' 0.5 eV."}}, "run_times": {"this_property": ["Our DFT code, r²SCAN single point (16 atoms, 36 k-points): 16 s on 4 vCPUs (AMD EPYC).", "Our DFT code, HSE06 single point (16 atoms, 36 k-points): 1.8 min on 16 vCPUs (AMD EPYC).", "Our DFT code, r²SCAN single point with band energies (16 atoms, 54 k-points, bands at 4 k-points): 22 s on 4 vCPUs (AMD EPYC).", "Our DFT code, r²SCAN DFPT Γ-point phonons, permittivity and Born charges with their ground state (16 atoms, 48 k-points, further k-points of its own for the field's response): 2.9 min on 16 vCPUs (AMD EPYC).", "pydefect, finite-size charge corrections, 17 runs: 2 to 3 s each on 4 vCPUs (AMD EPYC), summing to 36 s.", "Its runs, timed or not, include those on the perfect crystal, and the semilocal search for the defect's structures."]}}